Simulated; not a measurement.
{"formula": "Y4GaTeS2", "space_group": "P2/m", "property": "relaxed structure and formation energy", "method": {"name": "r²SCAN", "program": "dft", "known_error": "On compounds other than oxides and halides in our tests, it missed measured formation enthalpies by 0.06 eV per atom and volumes by 1.6% on average. Its competing phases and elements may have used any of our builds. Put on one zero, their energies agreed within 0.13 meV per atom in nine of ten, but about one magnetic run in fifty ended in another state."}, "notes": ["A learned potential took the relaxation's first steps, and DFT finished it. No distortion of lower symmetry was looked for, except any that an order of spins or orbitals brings, so the crystal may be unstable against one.", "The values with spin–orbit coupling rest on a further run, with no atom moved. All the others leave it out.", "The hull is built from a list of measured and predicted phases of these elements, in the same method. Most of those were relaxed by a learned potential and then loosely by DFT, which in a few left the potential's cell as it was.", "In our tests the cohesive energies of 22 transition metals missed by 0.4 eV per atom on average, and a compound carries its elements' errors in proportion.", "The states at the Fermi level are averaged over about 0.1 eV.", "A label such as Y1 counts that element's sites, in the structure's order.", "Our list of phases has no other structure of this formula, so none was compared."], "values": {"formation_energy_eV_per_atom": -1.684, "energy_above_hull_meV_per_atom": 74, "cohesive_energy_eV_per_atom": 5.12, "band_gap_eV": 0.0, "states_at_fermi_level_per_eV_per_atom": 0.41, "unenhanced_sommerfeld_coefficient_mJ_per_K2_per_mol_of_atoms": 0.96, "density_g_per_cm3": 5.25, "volume_Å3_per_atom": 24.4, "magnetic_order": "none", "formation_energy_with_spin_orbit_eV_per_atom": -1.682, "band_gap_with_spin_orbit_eV": 0.0, "states_at_fermi_level_with_spin_orbit_per_eV_per_atom": 0.41, "dimensions_of_bonding": 3, "is_polar": false, "nearest_neighbours_Å": {"Y–S": 2.75, "Y–Ga": 2.87, "Y–Te": 3.01}, "neighbours": {"Y1": "3 S (2 at 2.75 and 1 at 2.98 Å), 1 Ga at 2.87 Å and 2 Te at 3.04 Å", "Y2": "3 S (1 at 2.82 and 2 at 2.88 Å), 2 Ga at 2.91 Å and 1 Te at 3.01 Å [YS₃Te, with angles of 88, 93 and 179°]", "Ga": "6 Y (2 at 2.87 and 4 at 2.91 Å) [octahedron, angles 86 to 94°]", "Te": "6 Y (2 at 3.01 and 4 at 3.04 Å)", "S1": "6 Y (4 at 2.75 and 2 at 2.82 Å)", "S2": "6 Y (4 at 2.88 and 2 at 2.98 Å)"}, "shortest_distances_of_other_pairs_Å": {"Y–Y": 3.79, "Ga–Ga": 3.99}, "lowest_mixture_of_other_formulas": [{"formula": "Y4GaS3", "space_group": "I4/mmm", "share_of_atoms": 0.667, "formation_energy_eV_per_atom": -1.93, "structure_is_from": "Alexandria"}, {"formula": "Y4GaTe3", "space_group": "P2/c", "share_of_atoms": 0.333, "formation_energy_eV_per_atom": -1.415, "structure_is_from": "Alexandria"}], "energy_above_that_mixture_meV_per_atom": 74}, "structure": {"cell": {"a": 7.13, "b": 3.993, "c": 7.238, "beta": 108.66}, "sites": [["Y", "2m", 0.2688, 0, 0.7784], ["Y", "2n", 0.2601, 0.5, 0.2437], ["Ga", "1a", 0, 0, 0], ["Te", "1f", 0, 0.5, 0.5], ["S", "1e", 0.5, 0.5, 0], ["S", "1g", 0.5, 0, 0.5]], "relaxed_in": "r²SCAN", "before_relaxation": {"source": "a calculated one from the Alexandria database", "space_group": "P2/m", "cell": {"a": 7.159, "b": 3.992, "c": 7.227, "beta": 108.47}, "sites": [["Y", "2m", 0.2718, 0, 0.7768], ["Y", "2n", 0.2633, 0.5, 0.2458], ["Ga", "1a", 0, 0, 0], ["Te", "1f", 0, 0.5, 0.5], ["S", "1e", 0.5, 0.5, 0], ["S", "1g", 0.5, 0, 0.5]]}}, "notes_on_the_results": {"notes": ["Through its 2 Te and 3 S, Y1 shares edges with 8 Y, and corners with 9 Y (Y–S/Te–Y 88 to 180°). Through its 1 Te and 3 S, Y2 shares edges with 5 Y, and corners with 10 Y (Y–S/Te–Y 88 to 180°). That count leaves out Ga.", "The formation energy is relative to hcp Y (ferromagnetic in r²SCAN, unlike the real metal; the moments lower that metal by about 40 meV per Y atom), α-Ga, trigonal Te and orthorhombic S₈.", "No lower state came from starting with parallel spins."]}, "run_times": {"relaxation_and_ground_state": ["The learned potential PET-MAD, first guess at the structure, which DFT may not use (8 atoms): 15 s on 4 vCPUs (AMD EPYC).", "r²SCAN single point, 4 runs (8 atoms): from 13 s (168 k-points, light settings) to 22 s (168 k-points, spin-polarised, light settings) on 4 vCPUs (AMD EPYC), summing to 69 s.", "r²SCAN single point (8 atoms, 432 k-points): 10 s on 16 vCPUs (AMD EPYC).", "r²SCAN relaxation (8 atoms, 200 k-points, 5 steps): 13 s on 16 vCPUs (AMD EPYC).", "r²SCAN single point with band energies (8 atoms, 240 k-points, bands at 327 k-points): 11 s on 16 vCPUs (AMD EPYC).", "r²SCAN single point with density of states (8 atoms, 96 k-points, 768-point k-mesh for the density of states): 11 s on 16 vCPUs (AMD EPYC).", "r²SCAN+SOC single point with density of states (8 atoms, 96 k-points, 768-point k-mesh for the density of states): 29 s on 16 vCPUs (AMD EPYC).", "Together these used 25 vCPU-minutes."]}}